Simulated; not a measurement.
{"material": "amorphous Al₃₁Bi₁₇Ge₁₁Te₄₁ oxide", "family": "optical oxide films and glasses", "design": {"base": "Te", "second": "Al", "second_percent": 31, "third": "Bi", "third_percent": 17, "fourth": "Ge", "fourth_percent": 11}, "nominal_atomic_percent": {"Al": 11.23, "Bi": 6.16, "Ge": 3.99, "O": 63.77, "Te": 14.86}, "method": "One cell of this glass, which learned potentials quenched from the melt and DFT then relaxed. One cell's values scatter about the glass's. Springs kept the hot anions from pairing. So fast a quench leaves more disorder than a real glass has, and the composition may really crystallise or unmix. VASP then calculated the cells in r²SCAN+rVV10 at one k-point, without spin. A cell counts as relaxed if no force is over 0.15 eV/Å. A learned potential proposes how the ions follow a strain or a field, and directions in which it slides are pinned. That can leave one cell's modulus a fifth too high. The moduli are Voigt's averages, an upper bound. Neighbours are counted within 1.32 times the cation's usual distance to its three nearest anions, and their means are over the cations. The mean bond length averages each kind of bond's median. The formation energy is from the elements' crystals and molecules, whose runs had their own cutoff and k-meshes, with no correction. The electrons' responses are plain r²SCAN's. ε∞ and the Born charges are from our DFT code, by perturbation theory on a 3×3×3 mesh, and the ions' part of κ from its r²SCAN+rVV10 forces at one k-point. For the charges and the ions' part, our DFT code first relaxed each cell's atoms and volume again, in r²SCAN+rVV10. ε∞, the other values and any relaxed structure shown are of the cells as VASP had relaxed them. The spectrum is VASP's, of independent electrons on a 2×2×2 mesh, with the empty bands raised by HSE06's shift. Tauc's line is fitted where α is 30,000 to 200,000 per cm, and no gap is given where it ends well below the cells' lowest transitions. The index is at 633 nm, from our DFT code's ε∞, with that spectrum's dispersion.", "check_against_measurements": {"summary": "Against measurements on dense films and bulk glasses of oxides and oxynitrides, this method's mean error, and its root-mean-square error in a change, were: density 1% low and 5% (45 cases); Young's modulus 18% low and 21% (29 cases); index 1% high and 3% (34 cases); dielectric constant κ 3% low and 37% (76 cases); Tauc gap 13% low and 23% (31 cases, and 1 with no value). Over amorphous materials of all sorts, they were 1% high and 2% for 50 bond lengths, and 1% high and 13% for 53 coordination numbers. No formation energy or thermal conductivity was compared. Those cases had ε∞, the Born charges and the forces from VASP, so the index and κ with our DFT code's haven't been compared with measurements.", "properties": {"density": {"bar": "met", "least_change_taken_as_resolved": "12%"}, "Young's modulus": {"bar": "missed, with an error in a change of 21% (23% among films), against a bar of 11% and 64% for predicting no change", "least_change_taken_as_resolved": "26%"}, "refractive index": {"bar": "missed, with an error in a change of 4.1% among films, against a bar of 3.5% and 19% for predicting no change", "least_change_taken_as_resolved": "7%"}, "dielectric constant κ": {"bar": "missed, with an error in a change of 37% (45% among films), against a bar of 15% and 90% for predicting no change", "least_change_taken_as_resolved": "57%"}, "Tauc gap": {"bar": "missed, with an error in a change of 23%, against a bar of 9% and 39% for predicting no change", "least_change_taken_as_resolved": "26%"}, "mean bond length": {"bar": "missed, with an error in a change of 2.7% among films, against a bar of 2% and 22% for predicting no change", "least_change_taken_as_resolved": "4%"}, "mean coordination number": {"bar": "missed, with an error in a change of 13% (15% among films), against a bar of 10% and 69% for predicting no change", "least_change_taken_as_resolved": "17%"}}}, "atoms_in_the_cell": {"Al": 12, "Bi": 6, "Ge": 4, "O": 65, "Te": 15}, "density_g_per_cm3": 5.181, "youngs_modulus_gpa": 54.027, "mean_coordination": 4.351, "mean_bond_length_angstrom": 1.978, "formation_energy_ev_per_atom": -1.82, "static_dielectric_constant": 13.594, "refractive_index": 1.997, "tauc_gap_ev": 4.056, "bulk_modulus_gpa": 41.21, "shear_modulus_gpa": 21.08, "electronic_dielectric_constant": 3.806, "hse06_gap_between_levels_at_gamma_ev": 3.944, "failures": [], "structure_from_the_learned_potential": {"cubic_cell_side_angstrom": 11.557, "positions_angstrom": {"Al": [[0.691, 8.133, 8.861], [11.156, 0.606, 1.702], [8.381, 6.366, 9.772], [9.943, 6.689, 7.521], [9.712, 9.145, 9.668], [9.222, 2.084, 10.653], [6.773, 1.677, 8.711], [0.54, 8.63, 6.036], [0.892, 11.415, 4.548], [9.362, 3.575, 8.074], [8.688, 8.294, 0.691], [8.593, 10.966, 7.644]], "Bi": [[11.37, 6.197, 3.708], [7.684, 6.69, 3.563], [9.796, 9.653, 3.313], [11.515, 6.573, 0.333], [6.637, 10.806, 10.748], [4.474, 0.658, 2.491]], "Ge": [[2.25, 0.126, 11.431], [7.034, 4.03, 5.656], [2.153, 5.291, 9.852], [8.022, 0.718, 1.695]], "O": [[9.881, 10.522, 8.668], [8.044, 9.73, 6.488], [8.093, 0.908, 11.413], [5.754, 8.71, 0.079], [7.661, 8.72, 2.058], [6.592, 8.039, 4.883], [10.19, 8.309, 1.672], [3.238, 5.253, 6.741], [1.905, 1.304, 7.18], [0.051, 10.874, 3.129], [3.622, 10.277, 2.176], [2.403, 9.958, 11.161], [9.449, 0.551, 6.61], [0.027, 3.758, 4.66], [6.694, 2.561, 4.691], [5.763, 1.594, 10.156], [1.658, 3.719, 9.238], [8.488, 3.747, 6.508], [11.18, 8.06, 7.447], [1.323, 0.49, 1.258], [1.529, 1.078, 10.101], [8.684, 6.946, 6.232], [5.826, 4.732, 6.792], [8.438, 2.387, 2.196], [0.036, 1.2, 5.306], [9.531, 11.293, 1.769], [2.069, 7.773, 6.42], [6.608, 6.385, 9.542], [4.587, 10.367, 9.215], [11.241, 8.528, 10.222], [2.665, 8.377, 4.007], [1.234, 6.511, 9.076], [3.754, 2.678, 5.784], [5.288, 2.605, 1.344], [2.001, 9.297, 8.613], [11.283, 8.206, 4.548], [6.64, 5.143, 4.407], [2.585, 0.356, 4.559], [9.346, 5.296, 8.674], [5.913, 4.17, 10.803], [3.878, 0.718, 0.166], [1.693, 5.634, 4.683], [8.009, 0.289, 3.704], [1.066, 6.902, 2.141], [0.559, 10.416, 6.007], [10.65, 2.747, 9.604], [7.221, 11.537, 8.555], [9.317, 4.266, 3.561], [6.035, 6.678, 2.195], [10.847, 2.889, 7.159], [11.044, 5.562, 6.582], [8.528, 9.474, 10.942], [8.86, 3.673, 11.34], [8.701, 6.718, 11.447], [8.328, 2.449, 9.021], [6.408, 11.494, 1.582], [5.763, 2.192, 7.393], [11.119, 2.053, 2.742], [3.673, 7.724, 1.431], [5.304, 0.173, 4.642], [10.53, 4.943, 1.462], [1.799, 5.339, 11.537], [3.91, 5.64, 9.566], [8.947, 7.746, 8.773], [10.707, 1.438, 0.084]], "Te": [[11.323, 0.661, 7.134], [7.212, 8.059, 6.668], [6.994, 0.751, 5.219], [4.589, 2.641, 11.203], [3.453, 9.06, 9.795], [10.055, 2.582, 4.176], [8.699, 4.288, 1.544], [3.428, 0.78, 6.222], [2.301, 8.795, 2.199], [3.126, 6.719, 5.302], [5.336, 5.969, 10.847], [5.556, 8.545, 1.956], [0.573, 2.645, 10.776], [4.344, 3.717, 7.377], [0.657, 4.11, 6.444]]}}, "structure_relaxed_by_dft": {"cubic_cell_side_angstrom": 11.562, "positions_angstrom": {"Al": [[0.692, 8.135, 8.846], [11.163, 0.622, 1.702], [8.378, 6.36, 9.775], [9.945, 6.682, 7.521], [9.708, 9.134, 9.68], [9.222, 2.087, 10.662], [6.78, 1.668, 8.7], [0.535, 8.626, 6.017], [0.9, 11.419, 4.544], [9.387, 3.568, 8.101], [8.682, 8.291, 0.7], [8.606, 10.951, 7.66]], "Bi": [[11.37, 6.188, 3.679], [7.693, 6.693, 3.57], [9.803, 9.658, 3.309], [11.502, 6.557, 0.315], [6.634, 10.812, 10.77], [4.457, 0.67, 2.496]], "Ge": [[2.242, 0.153, 11.427], [7.057, 4.023, 5.668], [2.164, 5.295, 9.837], [8.022, 0.709, 1.706]], "O": [[9.892, 10.517, 8.693], [8.064, 9.703, 6.513], [8.103, 0.903, 11.427], [5.756, 8.757, 0.11], [7.664, 8.728, 2.074], [6.612, 8.047, 4.902], [10.188, 8.284, 1.676], [3.258, 5.25, 6.735], [1.914, 1.309, 7.17], [0.065, 10.887, 3.117], [3.6, 10.289, 2.177], [2.381, 9.983, 11.154], [9.457, 0.528, 6.61], [0.001, 3.755, 4.679], [6.751, 2.551, 4.683], [5.772, 1.628, 10.149], [1.643, 3.72, 9.233], [8.513, 3.747, 6.531], [11.182, 8.053, 7.435], [1.33, 0.537, 1.259], [1.501, 1.1, 10.096], [8.673, 6.934, 6.243], [5.845, 4.719, 6.809], [8.459, 2.39, 2.196], [0.031, 1.195, 5.305], [9.55, 11.297, 1.761], [2.058, 7.761, 6.415], [6.606, 6.381, 9.546], [4.564, 10.39, 9.241], [11.237, 8.493, 10.216], [2.625, 8.379, 4.0], [1.259, 6.521, 9.05], [3.759, 2.68, 5.785], [5.338, 2.569, 1.347], [2.003, 9.302, 8.619], [11.254, 8.197, 4.546], [6.645, 5.136, 4.417], [2.59, 0.38, 4.563], [9.358, 5.296, 8.689], [5.909, 4.209, 10.892], [3.882, 0.727, 0.152], [1.681, 5.641, 4.693], [8.001, 0.281, 3.683], [1.071, 6.894, 2.114], [0.564, 10.411, 5.994], [10.648, 2.788, 9.619], [7.224, 11.533, 8.552], [9.316, 4.27, 3.56], [6.033, 6.708, 2.199], [10.864, 2.876, 7.162], [11.043, 5.548, 6.596], [8.522, 9.465, 10.953], [8.832, 3.671, 11.345], [8.701, 6.719, 11.45], [8.338, 2.432, 9.024], [6.396, 11.484, 1.569], [5.782, 2.181, 7.368], [11.109, 2.066, 2.747], [3.685, 7.744, 1.456], [5.316, 0.198, 4.617], [10.522, 4.911, 1.456], [1.824, 5.372, 11.53], [3.938, 5.611, 9.552], [8.941, 7.743, 8.771], [10.717, 1.462, 0.079]], "Te": [[11.322, 0.662, 7.123], [7.214, 8.049, 6.684], [7.003, 0.745, 5.205], [4.614, 2.644, 11.229], [3.438, 9.081, 9.811], [10.048, 2.596, 4.174], [8.691, 4.276, 1.54], [3.43, 0.788, 6.225], [2.297, 8.807, 2.198], [3.116, 6.709, 5.306], [5.327, 5.99, 10.847], [5.553, 8.57, 1.977], [0.568, 2.666, 10.777], [4.357, 3.711, 7.368], [0.651, 4.11, 6.446]]}}, "run_times": ["r²SCAN response to a field in our DFT code, 8 runs (97 to 102 atoms): 30 to 36 s each on one H100.", "r²SCAN+rVV10 relaxation in our DFT code, 4 runs (97 to 102 atoms): 63 to 235 s each on 8 vCPUs (AMD EPYC, Intel Xeon).", "r²SCAN+rVV10 force constants in our DFT code, along moves proposed by the learned potential PET-MAD-S 1.6, 4 runs (97 to 102 atoms): 230 to 443 s each on 8 vCPUs (AMD EPYC, Intel Xeon)."]}